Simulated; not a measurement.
{"formula": "Dy2O3", "space_group": "P-3m1", "property": "point defect", "of": {"defect": "Hf on Dy's site"}, "method": {"name": "r²SCAN supercell at one k-point, searched from several starting structures in PBEsol, corrected for its size, and set against HSE06's band edges", "program": "VASP 6.6.1, with our DFT code for the band edges and the permittivity, and pydefect 0.10.1 for the correction", "known_error": "Twenty donors' levels were 0.15 eV from measured ones on average, but the seven deeper than 0.1 eV were 0.4 off and the worst 1.4; formation energies were 0.5 eV off for Schottky and Frenkel pairs, nearly all in halides, and a like calculation of neutral oxygen vacancies was 0.8 eV off."}, "notes": ["Charges from +1 to −1 were calculated, in a supercell of 70 atoms whose images lie 9.7 Å apart. There, at one mean-value k-point, away from Γ, VASP relaxed nine defect structures with PBEsol, and then, with r²SCAN, the best at each charge that the defect held. A relaxation stops, often at its first step in the second functional, once it is predicted to gain under 4 meV more in the first or 8 meV in the second, and that gain is counted. One that runs out of steps may have up to 50 meV left. The size correction (after Kumagai and Oba) uses a static permittivity of 18.4 to 18.8 by axis.", "Aligned by the mean electrostatic potential, HSE06's valence-band top lies 0.71 eV below r²SCAN's, and its conduction-band bottom 0.32 eV above r²SCAN's, whose gap is 4.72 eV with the supercell's settings. The 4f electrons of Dy are held in the core, so any band edge, level or trapping that they would bring is left out. Unless it is said below, a deep level stays put while those edges move, so its depth changes by that edge's shift.", "Where Hf has a partly filled d or f shell, its levels are less sure, since r²SCAN misplaces such a shell.", "The remaining notes are on the crystal's structure and ground state.", "Dy is calculated as trivalent, with its 4f electrons held in the core, so their moment and levels are left out. Its PAW file is pslibrary's, regenerated with an added f projector that was set by agreement with VASP.", "The gap in r²SCAN is usually too narrow, but the 4f levels that are left out, above all Pr's and Tb's, can really lie inside a wide gap, and make the real one narrower still."], "caution": "Some of these results are doubtful; see the notes after them.", "structure": {"cell": {"a": 3.656, "c": 5.808}, "sites": [["Dy", "2d", "1/3", "2/3", 0.2491], ["O", "1a", 0, 0, 0], ["O", "2d", "1/3", "2/3", 0.6459]], "relaxed_in": "r²SCAN", "starting_structure": "a calculated one from the Open Quantum Materials Database"}, "values": {"host_band_gap_eV": 5.75, "stable_charges": null, "transition_levels": [{"charges": "+1/0", "above_valence_band_eV": null, "below_conduction_band_eV": null}, {"charges": "0/-1", "above_valence_band_eV": null, "below_conduction_band_eV": null}], "formation_energy_with_fermi_level_at_valence_band_top_eV": {"+1": -3.67, "0": null, "-1": 6.8}, "formation_energy_with_fermi_level_in_mid_gap_eV": -0.79, "growth_for_these_energies": {"favours_the_defect": "most", "chemical_potentials_from_elements_at_0_K_eV": {"Hf": -0.03, "Dy": -0.83}, "in_equilibrium_with": ["solid Hf₆O (structure by analogy)", "solid Dy₄Hf₃O₁₂ (structure by analogy)"]}, "unpaired_electrons_outside_4f_shells": {"+1": 0, "0": 1, "-1": 0}}, "ground_state": {"method": "r²SCAN", "program": "our DFT code", "energy_above_hull_meV_per_atom": 44, "magnetic_order_without_4f_moments": "none"}, "notes_on_the_results": {"notes": ["The charges' crossing (+1/−1) lies 5.24 eV above the valence-band top.", "At a charge of +1, it has 7 O at 2.06 to 2.43 Å, where Dy had 7 O at 2.20 to 2.56 Å. At a charge of −1, it has 5 O at 2.01 to 2.18 Å, where Dy had 7 O at 2.20 to 2.56 Å (of which 2 O are now 2.98 to 3.01 Å away), and lies 0.4 Å off the site. At a charge of 0 the defect has the localised electron. 42% of its orbital is on one Hf, with 16% in all on two Dy nearby. The Hf's 7 bonds to O, of 2.06 to 2.43 Å, change by between −0.17 and +0.57 Å. The Hf moves 0.32 Å relative to those neighbours.", "The following capture's numbers are only for information, and aren't settled, since the energy of one of its two charges isn't. At a charge of 0 the defect can capture a hole from the valence-band top, which frees 5.08 eV. The atoms then move, by 5.6 amu^½ Å in mass-weighted distance, and give 1.27 eV to phonons, so the emission peaks at 3.81 eV. Of that relaxation, 0.39 eV is the correction for the cell's size, mostly for the ions' polarisation beyond it. The motion and its forces are only those within the cell. By the forces that set off that motion, the phonons' mean energy is 54 meV, and so the Huang–Rhys factor is 24. That makes the band 0.62 eV wide at half its height in the cold, and 0.70 eV at 300 K. The two states' parabolas cross 2.8 eV up, which is the classical barrier to capture without light. Any error in HSE06's gap passes into these energies.", "At a charge of 0 the electron is loosely trapped. In our tests such ones came out up to 1.1 eV deeper than in HSE06, so that charge's energy and levels aren't settled.", "These numbers aren't settled, and are only for information. The charges that came out stable are +1, 0 and −1. With the Fermi level at the valence-band top, the formation energy came out at 1.41 eV at a charge of 0. A localised carrier's energy is from an orbital of the distorted cell without it, and moves with its band edge from r²SCAN to HSE06. Counted from the valence-band top, the runs put the level (+1/0) at 5.08 eV and the level (0/−1) at 5.39 eV.", "O₂ is taken as no richer than at 1000 K and 1 bar, and all else is at 0 K. With the Fermi level less than 3.67 eV above the valence-band top its energy is below zero, so it would form until it had pushed the Fermi level back.", "Only the nearest neighbours are listed, so longer bonds may be left out. HSE06 often makes so wide a gap too narrow, by a few tenths of an eV or, in the widest, by over 2 eV, so levels may lie further from one edge or both than is given, and one just inside the true gap may be missed. The edges' error also passes into the formation energies of charged states, and of those with a shallow or localised carrier.", "The remaining notes are on the crystal's structure and ground state.", "The crystal lies 44 meV per atom above another structure of this formula, one from the Materials Project in space group Ia-3."]}, "run_times": {"this_property": ["Our DFT code, r²SCAN single point (5 atoms, 196 k-points): 5 s on 4 vCPUs (AMD EPYC).", "Our DFT code, HSE06 single point with band energies (5 atoms, 100 k-points, bands at 3 k-points): 19 s on 16 vCPUs (AMD EPYC).", "Our DFT code, r²SCAN single point with band energies (5 atoms, 320 k-points, bands at 4 k-points): 5 s on 4 vCPUs (AMD EPYC).", "Our DFT code, r²SCAN DFPT Γ-point phonons, permittivity and Born charges with their ground state (5 atoms, 196 k-points, 256-point k-mesh for the field's response in a reduced basis, 864-point k-mesh for the sum of the electric susceptibility): 90 s on 4 vCPUs (AMD EPYC).", "pydefect, finite-size charge corrections, 16 runs: 2 to 5 s each on 4 vCPUs (AMD EPYC), summing to 46 s.", "Its runs, timed or not, include those on the perfect crystal, and any on an element, but not those behind its hull of competing phases."]}}